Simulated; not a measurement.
{"formula": "Sc", "space_group": "Fm-3m", "property": "optical response and colour of a metal", "method": {"name": "r²SCAN", "program": "dft", "known_error": "In our tests on 21 metals, its reflectance near 633 nm missed the measured one by 4 percentage points in the median, but by 19 to 28 in copper, TiN and AuAl₂, and in an earlier test by 38 in VN."}, "notes": ["The spectrum is that of independent particles, without local fields or spin–orbit coupling. The free electrons' damping isn't calculated, but taken as 0.1 eV. The transitions between bands are smeared by 0.1 eV, and their lifetimes, which would smooth peaks and dips, are left out.", "A reflectance is a flat surface's at normal incidence, and the colour is that of its mirror reflection in daylight. They and ε are means over polarisations. The film is free-standing and has that mean ε, and the sunlight is AM1.5G. The sphere is far smaller than the wavelength, and a value for a range is a mean over photon energy. The dip is the lowest clear local minimum from 390 to 750 nm, and its place is only rough.", "These are the figures of the magnetic order that is given, and can change much with that order. The plasma energy and colour can be far off if the moments are false.", "The lowest plasmon is taken as the first energy at which ε₁ rises through zero with an ε₂ under 2, or under 5 if that zero is sharp. The strongest peak of energy loss can lie far higher.", "The remaining notes are on the crystal's structure and ground state.", "A real form can lie above another if it is made at high pressure or temperature. DFT can also misrank two forms, as r²SCAN puts rutile above anatase, and hcp Co above bcc.", "r²SCAN can give a metal moments that are too large, or that the real one lacks, and can choose the wrong order."], "values": {"unscreened_plasma_energy_of_free_electrons_eV": 3.65, "lowest_plasmon_eV": 5.3, "interband_onset_eV": null, "reflectance_percent": {"450 nm": 42, "550 nm": 42, "633 nm": 46, "650 nm": 47}, "permittivity_at_633_nm": {"ε1": -1.4, "ε2": 11}, "dip_in_reflectance": {"wavelength_nm": 410, "reflectance_percent": 38}, "interband_ε2": {"0.5 eV": 22, "0.75 eV": 32, "1 eV": 28, "1.25 eV": 26, "1.5 eV": 17, "2 eV": 11, "3 eV": 8.9, "5 eV": 2.2}, "plasmonic_quality_−ε1/ε2_at_633_nm": 0.13, "colour_CIELAB": {"L*": 71, "a*": 3, "b*": 2, "C*": 3}, "sunlight_absorbed_by_an_opaque_piece_percent": 47, "daylight_through_a_10_nm_film_percent": 40, "absorption_of_a_small_sphere_in_water_um2_per_um3": {"400 to 700 nm": 23, "700 to 1350 nm": 7.6}, "mean_interband_ε2_from_800_to_2500_nm": 26}, "structure": {"cell": {"a": 4.673}, "sites": [["Sc", "4a", 0, 0, 0]], "relaxed_in": "r²SCAN", "starting_structure": "a calculated one from the Alexandria database"}, "ground_state": {"method": "r²SCAN", "program": "dft", "energy_above_hull_meV_per_atom": 70, "magnetic_order": "ferromagnetic"}, "notes_on_the_results": {"notes": ["The mean ε₁ first rises through zero at 0.65 eV, but with an ε₂ of 34 that is too damped to count as a plasmon. The lowest zero that is sharp, or has little loss, is the plasmon at 5.30 eV.", "Up to 8 eV, the mean ε₂ of the transitions between bands has local peaks of 32 at 0.8 eV, 12 at 3.3 eV, 6.7 at 6.3 eV and 6.8 at 7.0 eV. It is already over 1 at 0.3 eV, the lowest energy that is looked at, so no onset is given. A clear window, in which it stays under 1 just above the plasmon, is looked for only where the plasmon lies under 5 eV.", "Between 0.5 and 5 eV, a small sphere of it in water absorbs with its most prominent peak at 4.72 eV, where its cross-section for each volume is 168 μm² per μm³ and ε is −2.7 + 2.7i. The sphere's plasmon needs ε₁ near −3.5 and a small ε₂.", "The remaining notes are on the crystal's structure and ground state.", "Another structure of this formula, a measured one (COD 9011704) in space group P6_3/mmc, lies 70 meV per atom below the crystal."]}, "run_times": {"this_property": ["r²SCAN single point with independent-particle optics (1 atom, 20×20×20 k-mesh, 20 bands, k·p interpolation between the k-points, spin-polarised): 30 s on 4 vCPUs (Intel Xeon)."]}}